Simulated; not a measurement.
{"formula": "TiRh4Zn2Si", "space_group": "P4/mmm", "property": "band gap", "method": {"name": "HSE06, without phonons or spin–orbit coupling", "program": "dft", "known_error": "In our tests HSE06 closed several narrow gaps, of up to 0.3 eV, and an optical one of 0.75 eV. A zero can also be false where the real crystal has a lower symmetry."}, "structure": {"cell": {"a": 4.176, "c": 6.096}, "sites": [["Ti", "1a", 0, 0, 0], ["Rh", "4i", 0, 0.5, 0.2621], ["Zn", "1b", 0, 0, 0.5], ["Zn", "1c", 0.5, 0.5, 0], ["Si", "1d", 0.5, 0.5, 0.5]], "relaxed_in": "r²SCAN", "starting_structure": "a calculated one from the Open Quantum Materials Database"}, "values": {"band_gap_eV": 0.0}, "ground_state": {"method": "r²SCAN", "program": "dft", "energy_above_hull_meV_per_atom": 0, "band_gap_eV": 0.0, "magnetic_order": "none"}, "run_times": {"this_property": ["HSE06 single point with band energies (8 atoms, 245 k-points, bands at 9 k-points): 3.1 min on 16 vCPUs (AMD EPYC)."]}}